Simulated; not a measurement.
{"material": "amorphous SiO₂/largely crystalline HfO₂ with an oxide layer of 50% Ga and 50% Lu", "family": "dipole layers between amorphous silica and largely crystalline hafnia", "design": {"dopant": "Ga", "codopant": "Lu", "share": 50}, "added_cations_1e14_per_cm2": {"Ga": 3.63, "Lu": 3.63}, "method": "Learned potentials made this structure. NEP89 quenched the two films, and PET-MAD relaxed them, and then, with every mass set to 25 u, melted the middle of the stack at 5000 K, held it at 3200 K for 4.5 ps, cooled it to 1400 K in 9 ps and then to 100 K, and relaxed it. r²SCAN at 500 eV (PAW, Γ point, dipole correction) then relaxed it for up to 12 steps, towards 0.12 eV/Å. Atoms tagged 0 stayed where the potentials put them, and those tagged 2 moved as one body. The undoped stacks' and crystalline oxides' values were calculated beforehand in the DFT code, with the same PAW files. A threshold shift is the vacuum step of a blank, which is the same stack with a layer of HfO₂, less this stack's.", "check_against_measurements": "This method missed its check: for six elements, differences between mean shifts were 0.32 V off, where 0.25 was allowed and predicting no change gives 0.44. That supports a large change's direction, and not its size. The other quantities are unchecked. No measured shift was compared for Ga. No measured shift was compared for Lu.", "limits": "There is no silicon channel, gate metal or fixed charge, and the layer was put at the interface by hand. The potentials have no explicit long-range electrostatics. PET-MAD's energies favour large dipoles more than r²SCAN's do, so it probably exaggerates differences between layers. The slab's free faces can set its gap. The melt's height is fixed by an assumed volume for each oxide, which the added thickness mostly repeats.", "note": "This is one small glass. Its step scatters from glass to glass by 0.6 to 1.2 V, depending on the layer, so only the mean of many is a prediction. A state's shares are as the DFT code divides it among the atoms, and another division would give other shares.", "zero_of_the_shifts": "The blank only adds HfO₂ to HfO₂, which should shift nothing, yet its vacuum step lies 0.26 ± 0.05 V from that of the stack with no layer, for an unknown cause. So the zero of these shifts is unsure by about that much, and those from the blank were mostly more negative than the measured ones.", "threshold_shift_of_all_cells_V": {"mean": 0.022, "standard_error": 0.071, "cells": 127, "mean_from_the_stack_with_no_layer": 0.288}, "r2SCAN": {"vacuum_step_hafnia_less_silica_eV": -1.234, "slab_gap_eV": 4.276, "highest_filled_state_shares": {"O": 0.93, "Si": 0.01, "Hf": 0.01, "Lu": 0.04, "Ga": 0.01}, "lowest_empty_state_shares": {"O": 0.39, "Si": 0.0, "Hf": 0.6, "Lu": 0.0, "Ga": 0.0}, "threshold_shift_V": 0.686, "largest_force_left_eV_per_angstrom": 0.202, "dopants": {"Ga": {"effective_coordination_number": 4.19, "oxygen_bond_angstrom": 1.886, "share_of_its_oxygens_on_Si": 0.59, "share_of_its_oxygens_on_Hf": 0.47}, "Lu": {"effective_coordination_number": 5.46, "oxygen_bond_angstrom": 2.217, "share_of_its_oxygens_on_Si": 0.42, "share_of_its_oxygens_on_Hf": 0.68}}, "Si_O_Si_bridges": 39, "oxygens_on_one_Si": 17, "O_O_bonds": 0}, "structure_from_the_learned_potentials": {"cell_angstrom": [10.5, 10.5, 29.0], "elements": "O O Si Si O O O O O Si O O O Si Si Si O O Si O Si O O Si O Si O Si O O O O O O O Si Si O Si O Si Si Si O O O Si Si O Si O O O O Si O O Si O O O O O O Si O O O O O Si O Hf O O O O Hf Hf Hf O O O O O Hf O Hf O Hf O O O O Hf Hf O O Hf O O O Hf Hf Hf O O O O Hf O O Hf O O Hf Hf O O O O O O O O Hf O Hf O O O O Hf O O O Hf Hf O Hf O O Hf O Lu Ga O O Ga O O Ga O O O Lu O Ga O Lu O O O Lu", "tags": "01011100010100111110101100111011011000000010000101000001101110110101001122121222111121212111222212121112122211222112112212211112111212212221121211111111111111111111", "positions_angstrom": [[4.548, 9.423, 6.359], [9.859, 3.428, 9.55], [1.286, 8.733, 8.968], [0.328, 1.956, 9.97], [4.426, 1.454, 13.51], [3.713, 1.36, 10.936], [8.358, 1.677, 8.53], [8.595, 7.397, 7.823], [8.01, 4.345, 7.635], [6.937, 4.854, 12.107], [7.079, 8.586, 5.87], [9.835, 0.808, 10.489], [4.397, 6.359, 8.746], [4.321, 5.8, 7.25], [4.387, 8.118, 12.727], [3.722, 0.542, 12.325], [9.08, 8.681, 10.157], [6.739, 6.716, 15.618], [9.528, 4.644, 10.833], [0.946, 1.65, 8.512], [9.393, 7.348, 9.247], [2.76, 8.645, 8.281], [5.97, 1.544, 9.756], [7.204, 7.131, 14.088], [8.089, 6.135, 5.644], [7.242, 4.876, 6.29], [4.508, 9.615, 12.091], [4.476, 2.308, 9.849], [0.461, 8.708, 14.596], [6.336, 0.711, 5.388], [4.014, 6.943, 11.725], [2.675, 3.88, 12.98], [6.229, 2.314, 7.427], [6.366, 5.671, 18.024], [0.356, 2.8, 13.657], [0.662, 1.818, 6.901], [0.393, 9.435, 6.294], [3.767, 2.085, 8.361], [6.037, 2.273, 5.829], [2.039, 2.406, 6.325], [8.977, 3.139, 8.099], [6.831, 1.205, 8.428], [10.069, 9.756, 10.906], [0.237, 0.528, 5.995], [6.647, 10.227, 7.807], [4.456, 2.57, 5.688], [3.451, 2.866, 6.944], [9.532, 9.36, 14.025], [1.895, 8.942, 5.852], [1.213, 3.448, 12.478], [9.952, 2.892, 6.816], [6.951, 3.549, 5.318], [3.434, 4.455, 7.226], [9.718, 8.455, 5.7], [8.378, 7.651, 6.236], [4.415, 3.851, 10.24], [1.276, 2.481, 11.114], [3.227, 8.516, 6.707], [9.811, 9.668, 12.475], [0.351, 4.7, 11.731], [2.238, 0.187, 12.903], [3.613, 6.975, 6.379], [7.597, 5.821, 13.28], [6.41, 5.788, 10.934], [6.135, 9.835, 6.309], [9.104, 5.95, 10.014], [0.512, 7.299, 9.145], [5.843, 7.887, 13.563], [0.296, 9.447, 7.907], [5.799, 5.492, 6.684], [8.069, 2.791, 17.629], [1.113, 9.461, 10.405], [1.448, 0.095, 22.152], [5.282, 8.849, 21.673], [9.36, 5.617, 17.958], [0.079, 0.098, 23.625], [4.119, 6.93, 19.746], [9.285, 1.844, 23.253], [1.447, 7.095, 22.151], [9.285, 8.843, 23.255], [3.919, 3.537, 19.83], [6.479, 10.081, 15.572], [9.201, 0.038, 19.101], [9.251, 0.087, 14.997], [5.328, 7.098, 23.631], [7.894, 6.987, 18.271], [8.139, 0.094, 23.681], [5.406, 8.732, 19.566], [2.56, 1.845, 21.869], [5.163, 5.175, 19.548], [3.82, 1.607, 18.145], [1.82, 5.44, 18.276], [0.08, 7.098, 23.626], [8.139, 3.595, 23.68], [4.032, 8.843, 23.256], [6.696, 7.095, 22.157], [6.507, 8.613, 17.88], [0.032, 5.35, 21.668], [2.526, 3.369, 18.33], [7.808, 1.845, 21.869], [1.584, 0.32, 15.788], [6.615, 7.093, 20.052], [2.653, 5.404, 16.015], [1.447, 3.595, 22.152], [2.482, 0.086, 17.641], [8.139, 7.094, 23.682], [5.328, 0.097, 23.63], [7.808, 5.346, 21.868], [9.22, 7.303, 19.786], [5.391, 1.954, 19.504], [7.81, 8.844, 21.869], [5.328, 3.597, 23.632], [4.032, 5.344, 23.258], [6.449, 3.603, 20.034], [1.175, 0.035, 20.023], [4.032, 1.844, 23.258], [10.321, 1.721, 19.53], [9.147, 8.367, 17.194], [0.033, 8.849, 21.669], [5.282, 5.35, 21.674], [1.172, 8.785, 17.806], [0.079, 3.596, 23.624], [2.887, 3.596, 23.68], [6.102, 0.098, 20.025], [3.601, 7.123, 16.821], [0.056, 5.488, 19.458], [8.928, 3.1, 19.011], [6.697, 0.094, 22.158], [3.591, 9.257, 18.818], [6.763, 1.773, 17.923], [1.024, 3.576, 19.9], [2.887, 0.094, 23.68], [2.661, 7.392, 18.537], [0.032, 1.85, 21.667], [2.561, 8.845, 21.865], [1.183, 1.73, 18.029], [9.284, 5.345, 23.254], [6.696, 3.595, 22.157], [5.281, 1.85, 21.674], [5.817, 4.842, 16.2], [1.004, 6.41, 15.814], [2.886, 7.094, 23.679], [10.347, 8.961, 19.538], [2.56, 5.345, 21.867], [0.352, 2.021, 15.567], [4.677, 5.708, 10.408], [7.551, 3.893, 16.599], [1.206, 7.19, 20.017], [2.116, 9.664, 14.387], [5.886, 3.862, 12.754], [8.258, 4.016, 11.564], [0.188, 7.899, 16.294], [1.954, 3.521, 16.314], [3.852, 10.064, 16.266], [8.44, 8.164, 14.164], [8.09, 10.323, 16.892], [9.124, 1.812, 16.856], [4.362, 3.579, 13.666], [4.171, 4.583, 17.532], [5.116, 8.384, 15.809], [4.24, 5.341, 14.809], [3.455, 8.356, 14.115], [5.201, 3.135, 15.358], [5.104, 1.096, 15.508]]}, "structure_after_r2SCAN": {"cell_angstrom": [10.5, 10.5, 29.0], "elements": "O O Si Si O O O O O Si O O O Si Si Si O O Si O Si O O Si O Si O Si O O O O O O O Si Si O Si O Si Si Si O O O Si Si O Si O O O O Si O O Si O O O O O O Si O O O O O Si O Hf O O O O Hf Hf Hf O O O O O Hf O Hf O Hf O O O O Hf Hf O O Hf O O O Hf Hf Hf O O O O Hf O O Hf O O Hf Hf O O O O O O O O Hf O Hf O O O O Hf O O O Hf Hf O Hf O O Hf O Lu Ga O O Ga O O Ga O O O Lu O Ga O Lu O O O Lu", "tags": "01011100010100111110101100111011011000000010000101000001101110110101001122121222111121212111222212121112122211222112112212211112111212212221121211111111111111111111", "positions_angstrom": [[4.548, 9.423, 6.359], [9.902, 3.45, 9.51], [1.286, 8.733, 8.968], [0.352, 1.979, 9.962], [4.223, 1.249, 13.302], [3.603, 1.084, 10.772], [8.358, 1.677, 8.53], [8.595, 7.397, 7.823], [8.01, 4.345, 7.635], [6.912, 4.592, 11.988], [7.079, 8.586, 5.87], [9.852, 0.85, 10.496], [4.397, 6.359, 8.746], [4.321, 5.8, 7.25], [4.261, 7.848, 12.524], [3.57, 0.254, 12.161], [9.068, 8.718, 10.098], [6.695, 6.499, 15.465], [9.516, 4.636, 10.792], [0.946, 1.65, 8.512], [9.39, 7.36, 9.242], [2.76, 8.645, 8.281], [5.952, 1.523, 9.756], [7.098, 6.912, 13.919], [8.089, 6.135, 5.644], [7.242, 4.876, 6.29], [4.412, 9.363, 11.932], [4.412, 2.166, 9.859], [0.278, 8.456, 14.453], [6.336, 0.711, 5.388], [3.879, 6.683, 11.533], [2.511, 3.851, 13.181], [6.229, 2.314, 7.427], [6.294, 5.127, 17.675], [0.141, 2.686, 13.473], [0.662, 1.818, 6.901], [0.393, 9.435, 6.294], [3.767, 2.085, 8.361], [6.037, 2.273, 5.829], [2.039, 2.406, 6.325], [8.977, 3.139, 8.099], [6.831, 1.205, 8.428], [10.054, 9.78, 10.869], [0.237, 0.528, 5.995], [6.647, 10.227, 7.807], [4.456, 2.57, 5.688], [3.451, 2.866, 6.944], [9.401, 9.185, 13.906], [1.895, 8.942, 5.852], [1.098, 3.42, 12.454], [9.952, 2.892, 6.816], [6.951, 3.549, 5.318], [3.434, 4.455, 7.226], [9.718, 8.455, 5.7], [8.378, 7.651, 6.236], [4.231, 3.668, 10.405], [1.336, 2.521, 11.076], [3.227, 8.516, 6.707], [9.73, 9.647, 12.413], [0.318, 4.713, 11.722], [2.12, -0.129, 12.769], [3.613, 6.975, 6.379], [7.518, 5.579, 13.164], [6.36, 5.507, 10.814], [6.135, 9.835, 6.309], [9.084, 5.973, 10.036], [0.512, 7.299, 9.145], [5.719, 7.609, 13.368], [0.296, 9.447, 7.907], [5.799, 5.492, 6.684], [7.867, 2.596, 17.335], [1.1, 9.477, 10.387], [1.109, -0.305, 21.688], [4.944, 8.449, 21.209], [9.266, 5.512, 17.283], [-0.26, -0.301, 23.161], [3.807, 6.523, 19.298], [8.946, 1.444, 22.788], [1.108, 6.695, 21.687], [8.946, 8.443, 22.791], [3.656, 3.13, 19.377], [6.078, 9.854, 15.422], [8.859, -0.339, 18.834], [8.999, -0.104, 14.866], [4.989, 6.698, 23.167], [7.597, 6.657, 17.792], [7.801, -0.306, 23.216], [5.065, 8.333, 19.145], [2.221, 1.445, 21.404], [4.905, 4.807, 19.094], [3.636, 1.169, 17.598], [1.488, 5.03, 17.886], [-0.259, 6.698, 23.162], [7.8, 3.195, 23.215], [3.693, 8.443, 22.792], [6.357, 6.695, 21.693], [6.225, 8.246, 17.496], [-0.306, 4.951, 21.204], [2.271, 3.103, 17.903], [7.469, 1.445, 21.405], [1.255, 0.118, 15.541], [6.27, 6.684, 19.592], [2.536, 5.016, 15.342], [1.108, 3.195, 21.687], [2.102, -0.287, 17.355], [7.8, 6.694, 23.218], [4.989, -0.303, 23.166], [7.47, 4.946, 21.404], [8.856, 6.858, 19.366], [5.097, 1.577, 19.076], [7.471, 8.444, 21.405], [4.989, 3.197, 23.167], [3.693, 4.944, 22.793], [6.161, 3.206, 19.609], [0.888, -0.349, 19.468], [3.694, 1.444, 22.794], [10.006, 1.386, 19.024], [8.917, 8.122, 16.899], [-0.306, 8.449, 21.204], [4.943, 4.95, 21.21], [0.899, 8.347, 17.385], [-0.26, 3.196, 23.16], [2.548, 3.196, 23.215], [5.787, -0.291, 19.558], [3.305, 6.715, 16.388], [-0.33, 5.043, 18.966], [8.738, 3.128, 18.67], [6.358, -0.306, 21.694], [3.298, 8.847, 18.372], [6.56, 1.562, 17.575], [0.752, 3.184, 19.5], [2.549, -0.306, 23.216], [2.341, 6.942, 18.087], [-0.306, 1.45, 21.202], [2.222, 8.445, 21.401], [0.979, 1.462, 17.663], [8.945, 4.945, 22.789], [6.357, 3.195, 21.693], [4.942, 1.45, 21.209], [5.713, 4.499, 15.824], [0.855, 5.999, 15.302], [2.548, 6.695, 23.214], [10.005, 8.519, 19.072], [2.221, 4.945, 21.403], [0.066, 1.788, 15.342], [4.62, 5.507, 10.322], [7.508, 3.506, 16.083], [0.852, 6.79, 19.562], [2.017, 9.363, 14.29], [5.947, 3.506, 12.628], [8.285, 3.866, 11.439], [-0.11, 7.352, 15.97], [1.808, 3.191, 15.89], [3.361, 9.588, 15.786], [8.301, 7.982, 13.934], [7.765, 10.038, 16.664], [9.002, 1.473, 16.919], [4.328, 3.219, 13.364], [3.972, 4.295, 17.129], [4.835, 8.004, 15.505], [4.375, 5.207, 14.455], [3.256, 7.96, 13.817], [4.941, 2.827, 15.119], [4.667, 0.813, 15.47]]}, "run_times": ["melt and quench of 2 cells with the learned potential PET-MAD, 64 runs (164 atoms): 2,019 to 6,539 s each on 4 vCPUs (AMD EPYC, Intel Xeon).", "r²SCAN relaxation, 128 runs (164 atoms): 152 to 1,283 s each on 16 vCPUs (AMD EPYC, Intel Xeon).", "HSE06 single point, 3 runs (164 atoms): 629 to 732 s each on 16 vCPUs (AMD EPYC)."]}